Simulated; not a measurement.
{"formula": "Ca2WMoO6", "space_group": "C2/m", "property": "refractive index and optical absorption", "method": {"name": "r²SCAN+U by independent particles, moved to HSE06's gap, without excitons, local fields, phonons or spin–orbit coupling", "program": "dft", "known_error": "We have no test on magnets, and in our tests on 54 other crystals with direct gaps over 1.2 eV, it missed the refractive index measured below the gap by 3% on average."}, "notes": ["In a magnet one shift for all transitions is crude, and those within an ion's own shell, which colour many such crystals, are missing. If p, d or f levels of W form a band edge, spin–orbit coupling mixes them, which can brighten a weak or forbidden transition, though not one that parity forbids, and can shrink the spread between polarisations.", "Spin–orbit coupling, which is left out, may change the gap and this spectrum.", "The onsets share the error of HSE06's gap. In our one test on a magnet of a 4d or 5d metal HSE06's gap was about 2 eV wider than the measured one, and in 44 magnetic insulators of 3d metals it missed by 0.7 eV on average.", "Coordinates of k are in the reciprocal axes of the conventional cell.", "The remaining notes are on the crystal's structure and ground state.", "The gap in r²SCAN+U may be too narrow, but a U on Mo or W can also open a gap in a crystal that is really a metal.", "The magnetic orders were compared without spin–orbit coupling, which is strong on W, and can change which is lowest.", "r²SCAN+U can choose the wrong magnetic order, or give one to a crystal that really has none."], "caution": "Some of these results are doubtful; see the notes after them.", "values": {"refractive_index_at_long_wavelengths": 2.32, "electronic_permittivity": 5.4, "refractive_index_at_589_nm": 2.44, "refractive_index_at_589_nm_by_polarisation": {"at 19° from a": 2.4, "along b": 2.45, "at 55° from c": 2.49}, "birefringence_at_long_wavelengths": 0.029, "birefringence_at_589_nm": 0.093, "abbe_number": null, "onset_of_direct_absorption_at_1_per_μm_eV": 1.78, "onset_above_band_gap_eV": 1.24, "onset_of_direct_absorption_at_10_per_μm_eV": 2.85, "direct_absorption_at_589_nm_per_μm": 0.59, "efficiency_of_an_ideal_solar_cell_0.5_μm_thick_by_direct_absorption_percent": 6.8}, "structure": {"cell": {"a": 9.555, "b": 5.643, "c": 5.609, "beta": 125.7}, "sites": [["Ca", "4i", 0.2508, 0, 0.7771], ["W", "2a", 0, 0, 0], ["Mo", "2d", 0, 0.5, 0.5], ["O", "4i", 0.2349, 0, 0.3418], ["O", "8j", 0.0609, 0.2445, 0.8172]], "relaxed_in": "r²SCAN+U (U = 3 eV on W and 2.7 eV on Mo)", "starting_structure": "a calculated one from the Alexandria database"}, "ground_state": {"method": "r²SCAN+U", "program": "dft", "energy_above_hull_meV_per_atom": 45, "magnetic_order": "ferrimagnetic", "kind_of_order_is_decided_in_this_method": false}, "notes_on_the_results": {"notes": ["Every transition is moved down by 0.13 eV, which makes the least direct gap 0.93 eV, as in HSE06. The band gap in HSE06 is 0.54 eV, and without phonons nothing is absorbed between the two.", "The transition across r²SCAN+U's least direct gap, at the zone-boundary point k = (0.5, 0.5, −0.5), is forbidden or nearly so: its Kane energy 2|p|²/m is under 0.01 eV. No transition at that point up to 3.0 eV higher has a mean Kane energy of 1 eV.", "Direct absorption that is under 1 per μm, but can still matter in a thick piece, begins at the least direct gap of 0.93 eV.", "Some polarisation reaches 1 per μm at 1.12 eV, but from 2.12 to 2.40 eV none does, and only at 2.72 eV do they all. The first polarisation lies at 23° from a and the last perpendicular to the bc plane, 61° apart. In between, the strongest absorption falls back to 0.62 per μm, at 2.33 eV.", "Up to 8 eV, the mean ε₂, smoothed by 0.1 eV, has 5 peaks, of which the lowest in energy and the most prominent are 0.29 at 1.3 eV, 3.2 at 3.0 eV, 3.9 at 3.5 eV and 4.5 at 6.4 eV.", "Light of 589 nm lies above the direct gap, so the index there is the real part of a complex one, which we haven't tested and which can change fast with the wavelength. The mean index rises by 0.2662 from 656 to 486 nm, for an Abbe number of 5.4, which doesn't count, since the crystal absorbs at or near those wavelengths.", "Sunlight (AM1.5G) offers 65.1 mA/cm² above the band gap of 0.54 eV, of which a film 500 nm thick on a mirror, with no reflection at its front, absorbs 28.3 by direct transitions. With only the radiative loss of a perfect absorber with that gap, a film's efficiency would be 6.8%. With so indirect a gap a real film also absorbs with a phonon's help, as silicon does, and could be far more efficient.", "A weaker band lies below the main absorption, and the onset at 1 per μm may be either's.", "HSE06 can hold up moments and open a false gap in a compound of a 4d or 5d metal that is really a metal, as many ruthenates and molybdates are.", "The remaining notes are on the crystal's structure and ground state.", "Another structure of this formula, one from the Materials Project in space group P2_1/c, lies 26 meV per atom below the crystal.", "The lowest calculated mixture of competing phases rests on the fitted energy of Mo, with which that metal's compounds are usually off by 0.1 eV for each of its atoms, and seldom by over 0.3. Alloys and other metal-rich compounds of Mo are left out in r²SCAN+U, and one of them might lower the mixture.", "The magnetic order is undecided, since the runs disagree on how the lowest states rank.", "Against the structure on which the magnetic orders were first compared, the lowest one's relaxation strains the crystal by up to 1.9% and shifts atoms by up to 0.05 Å."]}, "run_times": {"this_property": ["HSE06 single point with band energies, 2 runs (10 atoms, 60 k-points, bands at 5 k-points, spin-polarised): 25 to 27 s each on 16 vCPUs.", "PBEsol+U single point, 2 runs (10 atoms, 3×3×3 k-mesh, spin-polarised): 5 to 7 s each on 4 vCPUs (AMD EPYC).", "PBEsol+U search for the lowest filling of the orbitals (10 atoms, 3×3×3 k-mesh, spin-polarised, light settings): 27 s on 4 vCPUs (AMD EPYC).", "r²SCAN+U single point with independent-particle optics (10 atoms, 300 k-points, 150-point k-mesh for the optics, 92 bands, k·p interpolation between the k-points, spin-polarised): 24 s on 16 vCPUs (AMD EPYC).", "r²SCAN+U single point with independent-particle optics (10 atoms, 300 k-points, 1 k-point for the optics, 34 empty bands, spin-polarised): 28 s on 16 vCPUs (AMD EPYC).", "Together these used 30 vCPU-minutes."]}}